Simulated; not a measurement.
{"material": "amorphous SiO₂/largely crystalline HfO₂ with an oxide layer of 50% Tl and 50% Y", "family": "dipole layers between amorphous silica and largely crystalline hafnia", "design": {"dopant": "Y", "codopant": "Tl", "share": 50}, "added_cations_1e14_per_cm2": {"Tl": 3.63, "Y": 3.63}, "method": "Learned potentials made this structure. NEP89 quenched the two films, and PET-MAD relaxed them, and then, with every mass set to 25 u, melted the middle of the stack at 5000 K, held it at 3200 K for 4.5 ps, cooled it to 1400 K in 9 ps and then to 100 K, and relaxed it. r²SCAN at 500 eV (PAW, Γ point, dipole correction) then relaxed it for up to 12 steps, towards 0.12 eV/Å. Atoms tagged 0 stayed where the potentials put them, and those tagged 2 moved as one body. The undoped stacks' and crystalline oxides' values were calculated beforehand in the DFT code, with the same PAW files. A threshold shift is the vacuum step of a blank, which is the same stack with a layer of HfO₂, less this stack's.", "check_against_measurements": "This method missed its check: for six elements, differences between mean shifts were 0.32 V off, where 0.25 was allowed and predicting no change gives 0.44. That supports a large change's direction, and not its size. The other quantities are unchecked. No measured shift was compared for Tl. Measured with Y alone, in other stacks: −0.14 V for 0.1 nm of its oxide, and −0.22 V for 0.7 nm (Zheng et al., IEEE Transactions on Electron Devices, 2022).", "limits": "There is no silicon channel, gate metal or fixed charge, and the layer was put at the interface by hand. The potentials have no explicit long-range electrostatics. PET-MAD's energies favour large dipoles more than r²SCAN's do, so it probably exaggerates differences between layers. The slab's free faces can set its gap. The melt's height is fixed by an assumed volume for each oxide, which the added thickness mostly repeats.", "note": "This is one small glass. Its step scatters from glass to glass by 0.6 to 1.2 V, depending on the layer, so only the mean of many is a prediction. A state's shares are as the DFT code divides it among the atoms, and another division would give other shares.", "zero_of_the_shifts": "The blank only adds HfO₂ to HfO₂, which should shift nothing, yet its vacuum step lies 0.26 ± 0.05 V from that of the stack with no layer, for an unknown cause. So the zero of these shifts is unsure by about that much, and those from the blank were mostly more negative than the measured ones.", "threshold_shift_of_all_cells_V": {"mean": -0.823, "standard_error": 0.08, "cells": 124, "mean_from_the_stack_with_no_layer": -0.56}, "r2SCAN": {"vacuum_step_hafnia_less_silica_eV": -0.248, "slab_gap_eV": 3.771, "highest_filled_state_shares": {"O": 0.63, "Si": 0.02, "Hf": 0.01, "Tl": 0.33, "Y": 0.0}, "lowest_empty_state_shares": {"O": 0.36, "Si": 0.06, "Hf": 0.02, "Tl": 0.55, "Y": 0.01}, "threshold_shift_V": -0.206, "largest_force_left_eV_per_angstrom": 0.078, "dopants": {"Tl": {"effective_coordination_number": 4.12, "oxygen_bond_angstrom": 2.716, "share_of_its_oxygens_on_Si": 0.73, "share_of_its_oxygens_on_Hf": 0.33}, "Y": {"effective_coordination_number": 5.39, "oxygen_bond_angstrom": 2.257, "share_of_its_oxygens_on_Si": 0.45, "share_of_its_oxygens_on_Hf": 0.65}}, "Si_O_Si_bridges": 41, "oxygens_on_one_Si": 14, "O_O_bonds": 0}, "structure_from_the_learned_potentials": {"cell_angstrom": [10.5, 10.5, 30.0], "elements": "O O Si Si Si O O O Si O O Si O O Si O Si O Si Si O O O O O Si O Si O O O O Si O Si Si O O Si O O O O Si O O O O O O Si O O Si O O O O O O Si O Si O Si Si O O O Si Si O O O O O O O Hf O O Hf O Hf O Hf Hf O Hf O Hf Hf O O Hf O O O Hf O O O O O O Hf O O Hf O O Hf O O Hf O Hf O Hf O Hf Hf Hf O Hf O Hf O O O Hf O O O O O O O O O Hf O O Hf Tl Tl O O O O O O Y Y Y Y Tl O O Tl", "tags": "1110001110011001101110100001111000000010001001111010111100111110101110002211112111212211122112112221222112211121111121111221221112121211221111121111111111111111", "positions_angstrom": [[4.657, 1.088, 10.974], [10.174, 1.115, 9.979], [0.964, 6.461, 11.348], [5.177, 0.056, 7.235], [10.236, 8.836, 7.62], [8.065, 0.122, 8.934], [3.397, 3.094, 12.335], [1.631, 10.5, 11.01], [4.846, 2.527, 11.741], [1.141, 4.42, 8.014], [4.697, 5.555, 6.054], [1.827, 3.366, 11.956], [5.921, 2.371, 12.904], [2.021, 5.082, 5.649], [1.091, 3.98, 6.448], [2.409, 7.247, 15.755], [6.79, 7.144, 16.578], [6.965, 6.523, 7.197], [9.267, 10.255, 9.938], [4.877, 4.983, 9.861], [1.067, 6.32, 9.739], [5.476, 10.496, 8.798], [8.241, 6.971, 9.587], [4.266, 1.364, 6.835], [8.49, 2.088, 7.205], [3.159, 6.142, 6.18], [2.283, 10.496, 5.864], [4.936, 10.131, 10.279], [1.399, 4.978, 11.967], [1.638, 2.648, 10.496], [5.321, 6.424, 10.469], [9.384, 10.019, 6.824], [2.674, 8.983, 6.378], [4.204, 9.258, 6.955], [2.622, 1.268, 6.848], [8.585, 3.684, 6.861], [8.774, 4.814, 8.041], [2.877, 6.382, 7.767], [1.342, 1.155, 9.906], [6.706, 0.15, 6.628], [2.934, 7.616, 5.496], [1.292, 8.655, 7.209], [9.179, 2.624, 14.447], [8.154, 0.487, 7.356], [1.854, 2.555, 6.269], [8.804, 9.269, 11.165], [3.254, 4.848, 9.76], [6.735, 5.764, 17.577], [5.379, 3.725, 10.755], [9.471, 7.399, 7.428], [2.611, 6.188, 16.975], [7.084, 4.106, 6.27], [7.35, 7.246, 11.971], [0.194, 1.954, 14.381], [3.614, 9.19, 10.416], [1.804, 7.778, 11.777], [10.009, 3.853, 6.015], [5.543, 4.683, 8.418], [3.062, 9.624, 13.114], [9.898, 6.802, 11.679], [8.627, 7.603, 11.042], [4.898, 7.47, 12.885], [2.527, 9.273, 11.654], [2.164, 1.002, 8.407], [5.771, 7.582, 11.566], [2.068, 5.464, 8.83], [0.893, 2.58, 13.036], [5.999, 9.106, 10.97], [5.536, 7.138, 15.583], [8.352, 6.4, 8.06], [6.032, 5.204, 6.944], [10.206, 9.215, 9.201], [9.358, 3.38, 22.86], [1.852, 10.241, 22.241], [7.354, 0.399, 18.734], [1.899, 2.984, 18.578], [4.178, 9.491, 16.804], [4.802, 3.65, 19.516], [3.294, 8.641, 22.689], [0.106, 8.596, 20.237], [7.536, 4.516, 20.68], [3.462, 8.796, 18.742], [9.936, 8.724, 24.504], [5.733, 3.702, 21.3], [1.882, 1.646, 24.166], [3.063, 1.604, 22.503], [7.941, 2.735, 16.073], [5.041, 5.722, 21.555], [8.459, 5.146, 18.887], [4.112, 3.423, 22.656], [8.669, 1.461, 22.655], [0.714, 0.0, 20.487], [2.081, 1.744, 20.73], [6.793, 4.797, 23.4], [5.921, 0.019, 21.519], [10.117, 6.398, 18.557], [9.749, 7.074, 22.618], [7.195, 7.787, 24.431], [5.92, 6.661, 23.479], [9.218, 4.541, 16.727], [9.863, 10.216, 22.364], [1.487, 3.596, 22.366], [1.963, 8.692, 24.319], [7.154, 1.864, 21.291], [0.076, 0.367, 14.647], [0.609, 6.967, 24.079], [1.706, 6.856, 22.381], [9.913, 1.749, 20.927], [6.142, 7.309, 20.495], [2.28, 5.128, 20.549], [1.875, 5.071, 24.389], [5.879, 0.029, 17.415], [3.894, 5.239, 17.1], [2.094, 0.014, 18.749], [8.616, 1.833, 19.22], [4.743, 10.363, 19.36], [8.702, 5.284, 22.62], [4.77, 1.918, 17.561], [0.957, 3.588, 20.412], [6.922, 8.632, 17.307], [0.993, 6.776, 20.22], [3.006, 5.217, 22.68], [0.494, 3.429, 24.06], [2.864, 8.398, 20.69], [8.365, 8.584, 23.026], [9.878, 1.464, 24.348], [3.646, 1.734, 19.222], [10.179, 5.257, 20.905], [6.965, 0.944, 15.986], [7.362, 10.377, 23.024], [5.44, 4.095, 17.579], [9.899, 5.255, 24.401], [9.924, 0.247, 18.951], [5.379, 8.432, 22.242], [7.444, 6.916, 22.107], [9.486, 1.866, 17.189], [3.924, 6.807, 23.741], [4.29, 0.065, 22.927], [4.958, 7.577, 18.987], [7.186, 9.156, 20.669], [0.445, 3.513, 17.203], [4.678, 1.683, 21.024], [9.901, 3.561, 19.057], [0.67, 10.314, 23.954], [8.284, 9.625, 14.386], [4.388, 1.764, 14.773], [2.232, 7.088, 18.34], [6.172, 3.624, 15.778], [1.123, 2.394, 15.685], [8.157, 6.965, 15.712], [10.015, 8.837, 16.947], [7.39, 3.243, 18.198], [0.5, 0.174, 16.913], [8.672, 8.864, 18.832], [3.936, 8.359, 14.705], [10.189, 6.751, 16.391], [8.113, 3.213, 12.052], [1.34, 5.207, 16.662], [7.819, 6.945, 19.511], [6.442, 5.481, 13.905]]}, "structure_after_r2SCAN": {"cell_angstrom": [10.5, 10.5, 30.0], "elements": "O O Si Si Si O O O Si O O Si O O Si O Si O Si Si O O O O O Si O Si O O O O Si O Si Si O O Si O O O O Si O O O O O O Si O O Si O O O O O O Si O Si O Si Si O O O Si Si O O O O O O O Hf O O Hf O Hf O Hf Hf O Hf O Hf Hf O O Hf O O O Hf O O O O O O Hf O O Hf O O Hf O O Hf O Hf O Hf O Hf Hf Hf O Hf O Hf O O O Hf O O O O O O O O O Hf O O Hf Tl Tl O O O O O O Y Y Y Y Tl O O Tl", "tags": "1110001110011001101110100001111000000010001001111010111100111110101110002211112111212211122112112221222112211121111121111221221112121211221111121111111111111111", "positions_angstrom": [[4.633, 1.131, 10.935], [10.175, 1.137, 9.943], [0.964, 6.506, 11.322], [5.177, 0.056, 7.235], [10.236, 8.836, 7.62], [8.065, 0.122, 8.934], [3.383, 3.132, 12.299], [1.617, 10.544, 11.005], [4.833, 2.556, 11.728], [1.141, 4.42, 8.014], [4.697, 5.555, 6.054], [1.823, 3.414, 11.904], [5.912, 2.372, 12.88], [2.021, 5.082, 5.649], [1.091, 3.98, 6.448], [2.448, 7.341, 15.672], [6.843, 7.258, 16.52], [6.965, 6.523, 7.197], [9.279, 10.274, 9.927], [4.881, 5.01, 9.856], [1.064, 6.341, 9.717], [5.476, 10.496, 8.798], [8.243, 6.985, 9.58], [4.266, 1.364, 6.835], [8.49, 2.088, 7.205], [3.159, 6.142, 6.18], [2.283, 10.496, 5.864], [4.915, 10.163, 10.274], [1.407, 5.028, 11.942], [1.638, 2.694, 10.445], [5.333, 6.462, 10.418], [9.384, 10.019, 6.824], [2.674, 8.983, 6.378], [4.204, 9.258, 6.955], [2.622, 1.268, 6.848], [8.585, 3.684, 6.861], [8.774, 4.814, 8.041], [2.877, 6.382, 7.767], [1.341, 1.189, 9.893], [6.706, 0.15, 6.628], [2.934, 7.616, 5.496], [1.292, 8.655, 7.209], [9.17, 2.712, 14.371], [8.154, 0.487, 7.356], [1.854, 2.555, 6.269], [8.81, 9.301, 11.158], [3.256, 4.865, 9.76], [6.774, 5.884, 17.518], [5.382, 3.766, 10.763], [9.471, 7.399, 7.428], [2.652, 6.29, 16.899], [7.084, 4.106, 6.27], [7.347, 7.286, 11.941], [0.18, 2.039, 14.306], [3.586, 9.23, 10.37], [1.795, 7.827, 11.748], [10.009, 3.853, 6.015], [5.543, 4.683, 8.418], [3.099, 9.683, 13.062], [9.902, 6.842, 11.666], [8.629, 7.637, 11.026], [4.884, 7.462, 12.838], [2.523, 9.315, 11.626], [2.164, 1.002, 8.407], [5.769, 7.605, 11.538], [2.068, 5.464, 8.83], [0.862, 2.631, 12.946], [5.973, 9.143, 10.975], [5.607, 7.234, 15.506], [8.352, 6.4, 8.06], [6.032, 5.204, 6.944], [10.206, 9.215, 9.201], [9.4, 3.503, 22.765], [1.894, 10.364, 22.146], [7.399, 0.528, 18.657], [1.932, 3.078, 18.472], [4.232, 9.597, 16.716], [4.843, 3.767, 19.442], [3.337, 8.764, 22.595], [0.152, 8.719, 20.139], [7.572, 4.639, 20.574], [3.512, 8.907, 18.658], [9.979, 8.848, 24.41], [5.781, 3.816, 21.223], [1.925, 1.769, 24.071], [3.106, 1.728, 22.408], [7.955, 2.847, 16.009], [5.085, 5.849, 21.466], [8.51, 5.277, 18.797], [4.154, 3.546, 22.561], [8.712, 1.585, 22.56], [0.762, 0.121, 20.394], [2.129, 1.869, 20.636], [6.836, 4.92, 23.305], [5.965, 0.135, 21.437], [10.174, 6.514, 18.457], [9.791, 7.198, 22.524], [7.238, 7.911, 24.336], [5.962, 6.784, 23.384], [9.26, 4.651, 16.631], [9.905, 10.339, 22.27], [1.53, 3.72, 22.271], [2.006, 8.816, 24.225], [7.19, 2.0, 21.211], [0.07, 0.455, 14.574], [0.651, 7.09, 23.985], [1.748, 6.98, 22.286], [9.96, 1.872, 20.844], [6.194, 7.428, 20.406], [2.314, 5.249, 20.431], [1.917, 5.195, 24.294], [5.928, 0.136, 17.347], [3.947, 5.362, 17.02], [2.14, 0.125, 18.654], [8.66, 1.96, 19.139], [4.785, 10.482, 19.267], [8.745, 5.408, 22.526], [4.819, 2.036, 17.485], [1.004, 3.706, 20.312], [6.973, 8.752, 17.227], [1.018, 6.893, 20.123], [3.048, 5.34, 22.586], [0.537, 3.552, 23.965], [2.913, 8.533, 20.595], [8.407, 8.707, 22.931], [9.921, 1.587, 24.253], [3.692, 1.843, 19.138], [10.215, 5.381, 20.801], [6.995, 1.05, 15.905], [7.404, 10.501, 22.929], [5.481, 4.217, 17.519], [9.941, 5.378, 24.306], [9.97, 0.376, 18.868], [5.422, 8.556, 22.148], [7.489, 7.044, 22.014], [9.513, 1.975, 17.103], [3.967, 6.931, 23.646], [4.333, 0.188, 22.833], [5.018, 7.706, 18.89], [7.227, 9.274, 20.576], [0.47, 3.62, 17.112], [4.72, 1.794, 20.938], [9.941, 3.679, 18.966], [0.713, 10.437, 23.859], [8.318, 9.741, 14.377], [4.346, 1.899, 14.775], [2.281, 7.205, 18.248], [6.184, 3.728, 15.712], [1.126, 2.51, 15.577], [8.215, 7.07, 15.666], [10.07, 8.958, 16.862], [7.433, 3.368, 18.109], [0.55, 0.289, 16.84], [8.722, 8.991, 18.749], [3.989, 8.432, 14.648], [10.258, 6.875, 16.291], [8.08, 3.206, 11.957], [1.389, 5.306, 16.596], [7.879, 7.078, 19.42], [6.532, 5.556, 13.891]]}, "run_times": ["melt and quench of 2 cells with the learned potential PET-MAD, 64 runs (160 atoms): 2,143 to 5,660 s each on 4 vCPUs (AMD EPYC, Intel Xeon).", "r²SCAN relaxation, 124 runs (160 atoms): 97 to 1,588 s each on 16 vCPUs (AMD EPYC, Intel Xeon).", "HSE06 single point, 4 runs (160 atoms): 531 to 1,010 s each on 16 vCPUs (AMD EPYC, Intel Xeon)."]}